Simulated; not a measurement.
{"formula": "Y2Rh2Sn", "space_group": "C2/c", "property": "electric field gradients and quadrupole couplings", "method": {"name": "r²SCAN", "program": "dft", "known_error": "In our tests on 74 crystals, 83 quadrupole couplings of various elements lay typically 10% from the measured ones, and within 25% four times in five, though small ones can be far off."}, "notes": ["The gradients are for atoms at rest. Vzz is the tensor's principal value of largest size.", "Spin–orbit coupling is left out, which can move the gradients at and beside Sn. In our tests it moved some heavy elements' by next to nothing, and Bi's in Bi₂Se₃ by over half."], "caution": "Some of these results are doubtful; see the notes after them.", "values": {"sites": {"Y": {"Vzz_1e21_V_per_m2": 5.35, "asymmetry": 0.89}, "Rh": {"Vzz_1e21_V_per_m2": 10.2, "asymmetry": 0.73, "Vzz_axis": "at 87° to its shortest bond (to Rh)"}, "Sn": {"Vzz_1e21_V_per_m2": -7.51, "asymmetry": 0.38}}}, "structure": {"cell": {"a": 10.088, "b": 5.47, "c": 7.995, "beta": 105.08}, "sites": [["Y", "8f", 0.1479, 0.1592, 0.1489], ["Rh", "8f", 0.1366, 0.3598, 0.502], ["Sn", "4e", 0, 0.6628, 0.25]], "relaxed_in": "r²SCAN", "starting_structure": "a calculated one from the Alexandria database"}, "ground_state": {"method": "r²SCAN", "program": "dft", "energy_above_hull_meV_per_atom": 11, "magnetic_order": "none"}, "notes_on_the_results": {"notes": ["By Löwdin's projections, Rh's d orbitals hold 8.47 electrons, and dxy + dx²−y² − (dxz + dyz)/2 − dz² is −0.15, with z along the axis of Vzz. These counts move charge from anions to cations, so they compare only between sites with like neighbours, and to about 0.03 electron. A positive imbalance makes Vzz more positive, but uneven p orbitals, which aren't counted, often outweigh it.", "At Y and Sn, a coarser mesh of k-points may change the gradient by up to a quarter, or by 0.04 × 10²¹ V/m² where it is small.", "Where the asymmetry is near 1, Vzz's sign and axis say little."]}, "run_times": {"this_property": ["r²SCAN single point with electric field gradients, 2 runs (10 atoms): 21 s (1,008 k-points) and 37 s (1,920 k-points) on 16 vCPUs (AMD EPYC).", "r²SCAN single point (10 atoms, 405 k-points): 17 s on 16 vCPUs (AMD EPYC).", "Together these used 20 vCPU-minutes."]}}